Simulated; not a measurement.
{"material": "amorphous SiO₂/largely crystalline HfO₂ with an oxide layer of Bi, at 10.9×10¹⁴ cations/cm²", "family": "thinner and thicker dipole layers between amorphous silica and largely crystalline hafnia", "design": {"dopant": "Bi", "codopant": null, "share": 50, "cations": 12}, "added_cations_1e14_per_cm2": {"Bi": 10.88}, "method": "Learned potentials made this structure. NEP89 quenched the two films, and PET-MAD relaxed them, and then, with every mass set to 25 u, melted the middle of the stack at 5000 K, held it at 3200 K for 4.5 ps, cooled it to 1400 K in 9 ps and then to 100 K, and relaxed it. r²SCAN at 500 eV (PAW, Γ point, dipole correction) then relaxed it for up to 12 steps, towards 0.12 eV/Å. Atoms tagged 0 stayed where the potentials put them, and those tagged 2 moved as one body. The undoped stacks' and crystalline oxides' values were calculated beforehand in the DFT code, with the same PAW files. A threshold shift is the vacuum step of a blank, which is the same stack with a layer of HfO₂, less this stack's. The blank's layer has as many cations as this one. What HSE06 adds to the blank is taken from a blank with eight. No cell was tested for whether bonds still join the silica to the hafnia.", "check_against_measurements": "At this dose the method failed its check. With La, Al and Y, mean shifts from the blank were 0.37 V off, where predicting no shift gives 0.29, though the three came out in the measured order. From the stack with no layer, which wasn't the check's zero, they were 0.20 V off. The measured values were interpolated or scaled from other doses, and the other elements and quantities are unchecked at this one. No measured shift was compared for Bi.", "limits": "There is no silicon channel, gate metal or fixed charge, and the layer was put at the interface by hand. The potentials have no explicit long-range electrostatics. PET-MAD's energies favour large dipoles more than r²SCAN's do, so it probably exaggerates differences between layers. The slab's free faces can set its gap. The melt's height is fixed by an assumed volume for each oxide, which the added thickness mostly repeats.", "note": "This is one small glass. Its step scatters from glass to glass by 0.6 to 1.2 V, depending on the layer, so only the mean of many is a prediction. A state's shares are as the DFT code divides it among the atoms, and another division would give other shares.", "zero_of_the_shifts": "The blank only adds HfO₂ to HfO₂, which should shift nothing, yet its vacuum step lies 0.41 ± 0.05 V from that of the stack with no layer, for an unknown cause. So the zero of these shifts is unsure by about that much, and those from the blank were mostly more negative than the measured ones.", "threshold_shift_of_all_cells_V": {"mean": -0.987, "standard_error": 0.062, "cells": 127, "mean_from_the_stack_with_no_layer": -0.577}, "r2SCAN": {"vacuum_step_hafnia_less_silica_eV": -1.262, "slab_gap_eV": 3.437, "highest_filled_state_shares": {"O": 0.79, "Si": 0.0, "Hf": 0.02, "Bi": 0.18}, "lowest_empty_state_shares": {"O": 0.47, "Si": 0.01, "Hf": 0.03, "Bi": 0.49}, "threshold_shift_V": 0.165, "largest_force_left_eV_per_angstrom": 0.082, "dopants": {"Bi": {"effective_coordination_number": 3.81, "oxygen_bond_angstrom": 2.201, "share_of_its_oxygens_on_Si": 0.41, "share_of_its_oxygens_on_Hf": 0.44}}, "Si_O_Si_bridges": 41, "oxygens_on_one_Si": 14, "O_O_bonds": 0}, "structure_from_the_learned_potentials": {"cell_angstrom": [10.5, 10.5, 32.0], "elements": "O O Si O Si Si Si O O O O Si O O O O O O O Si O Si O Si O Si Si O O Si O Si O O O O O Si O O Si O Si Si O O Si O O O O Si Si O O O Si O Si O O O O O O O O Si O Si Si O O O O O Hf O O Hf Hf Hf O O Hf O O O O O Hf O O Hf Hf Hf Hf O O O O O Hf O Hf O O O Hf O O O O O O O Hf Hf Hf Hf Hf O Hf Hf O O O O O O Hf O O Hf O O O Hf O O Hf O O O Bi O O Bi Bi O O O O Bi O Bi O O Bi O O O Bi O Bi O Bi O O Bi O Bi O Bi", "tags": "101011100100100101101010100100100100001110111010000001001110011101100010112121111111211222211212121111211221211222221111112121111111211112211111111111111111111111111111111111", "positions_angstrom": [[4.515, 7.535, 14.379], [4.858, 1.587, 7.85], [5.012, 6.9, 9.704], [4.294, 5.002, 6.929], [0.671, 4.078, 11.774], [4.997, 9.108, 14.349], [3.126, 6.731, 14.05], [9.667, 4.363, 6.333], [8.791, 8.791, 8.477], [4.874, 3.505, 12.084], [9.619, 6.216, 7.996], [8.195, 3.984, 6.954], [4.284, 5.941, 10.784], [8.882, 0.385, 5.382], [7.023, 5.058, 6.598], [10.054, 3.783, 10.617], [2.601, 3.229, 6.117], [3.696, 10.03, 14.606], [7.806, 2.48, 10.848], [2.325, 1.642, 6.218], [10.49, 4.135, 13.274], [7.65, 1.052, 6.228], [2.073, 7.694, 13.247], [9.894, 7.629, 8.733], [8.846, 0.873, 12.678], [5.708, 5.776, 7.186], [1.197, 8.036, 6.457], [8.69, 5.954, 13.246], [0.794, 8.129, 8.055], [0.125, 5.529, 6.903], [5.592, 8.228, 10.402], [8.999, 10.402, 8.482], [2.305, 1.253, 7.821], [3.544, 5.439, 13.202], [0.942, 1.291, 5.475], [7.701, 0.554, 7.78], [5.988, 5.991, 8.773], [3.509, 1.893, 8.728], [7.055, 10.348, 11.05], [7.625, 7.778, 11.819], [4.712, 5.074, 12.125], [0.524, 9.231, 5.605], [6.498, 8.92, 11.555], [8.945, 0.778, 14.311], [3.462, 5.03, 17.588], [8.339, 3.732, 8.551], [9.595, 5.058, 14.256], [3.242, 3.494, 8.737], [4.696, 9.592, 7.294], [5.389, 7.23, 6.524], [7.774, 2.646, 6.175], [4.857, 0.524, 6.593], [4.173, 8.086, 7.202], [7.876, 5.194, 10.804], [3.883, 7.493, 8.695], [3.593, 0.827, 5.609], [8.507, 3.813, 10.176], [2.63, 6.298, 15.497], [7.614, 6.172, 12.086], [1.544, 5.079, 7.563], [6.196, 0.616, 5.694], [1.732, 2.901, 11.745], [3.583, 1.188, 10.151], [10.21, 7.499, 10.311], [0.556, 6.672, 5.836], [9.273, 0.481, 9.976], [6.967, 2.654, 17.987], [10.387, 0.167, 5.962], [2.803, 8.039, 6.341], [2.924, 4.26, 7.332], [8.258, 0.94, 11.162], [10.269, 0.291, 7.572], [5.087, 2.761, 23.358], [8.541, 0.968, 23.81], [6.136, 4.511, 24.794], [8.219, 4.522, 20.017], [1.861, 6.257, 25.771], [5.068, 6.27, 23.334], [0.652, 0.986, 22.613], [1.486, 6.273, 22.107], [6.734, 6.032, 20.221], [3.665, 0.927, 19.954], [8.18, 0.975, 20.033], [9.996, 6.299, 21.224], [9.546, 1.008, 25.549], [2.195, 9.876, 20.124], [10.044, 9.714, 21.151], [6.135, 1.01, 24.802], [8.332, 2.758, 25.896], [3.191, 8.009, 25.733], [7.024, 6.263, 24.176], [10.367, 1.433, 14.822], [0.62, 4.497, 22.599], [1.862, 9.754, 25.775], [4.115, 8.012, 23.883], [7.025, 2.76, 24.177], [1.589, 2.739, 22.052], [8.33, 6.253, 25.891], [9.545, 7.87, 17.27], [2.603, 6.311, 23.911], [2.127, 6.313, 20.208], [8.511, 8.026, 23.784], [9.548, 4.509, 25.536], [1.153, 3.562, 16.882], [7.055, 2.759, 19.966], [3.187, 1.006, 25.722], [0.11, 2.751, 24.833], [10.13, 2.734, 21.176], [7.025, 9.76, 24.179], [8.539, 4.497, 23.808], [3.07, 4.517, 22.07], [8.33, 9.754, 25.902], [0.109, 6.256, 24.835], [0.109, 9.754, 24.844], [6.134, 8.01, 24.803], [0.822, 4.504, 26.609], [4.124, 4.508, 23.88], [4.139, 1.007, 23.885], [6.836, 9.879, 19.998], [9.184, 4.465, 21.838], [7.971, 8.793, 16.308], [4.806, 9.5, 19.633], [9.547, 8.009, 25.545], [9.052, 8.008, 21.818], [3.189, 4.51, 25.721], [0.586, 8.033, 22.637], [7.647, 7.967, 20.21], [2.609, 9.741, 23.924], [3.229, 0.899, 21.992], [7.714, 2.728, 22.121], [3.349, 8.019, 19.881], [5.086, 9.748, 23.359], [0.821, 1.009, 26.618], [9.169, 1.017, 21.837], [5.623, 1.283, 20.263], [6.103, 9.283, 15.504], [6.733, 5.846, 18.192], [1.86, 2.756, 25.769], [0.82, 8.003, 26.616], [7.567, 6.183, 22.158], [1.557, 9.748, 22.113], [3.965, 1.868, 18.018], [7.551, 9.821, 22.07], [2.613, 2.724, 23.905], [1.704, 7.421, 10.963], [7.394, 6.895, 15.916], [10.361, 5.962, 15.347], [8.646, 5.67, 17.101], [0.405, 9.242, 18.534], [6.123, 5.767, 12.627], [5.409, 4.599, 15.714], [3.105, 8.101, 21.933], [4.832, 6.673, 19.912], [10.164, 2.088, 16.862], [8.548, 4.213, 15.235], [1.605, 9.72, 14.256], [5.74, 4.222, 20.565], [1.78, 10.465, 12.408], [1.424, 5.943, 17.132], [5.619, 9.302, 12.858], [2.4, 2.534, 20.215], [1.349, 5.504, 11.446], [5.928, 1.082, 16.994], [2.204, 8.053, 18.118], [5.233, 6.41, 16.702], [5.14, 2.08, 15.268], [3.292, 1.635, 12.144], [0.844, 0.392, 17.329], [8.949, 9.736, 14.852], [6.559, 3.342, 14.308], [7.421, 9.713, 18.022], [3.665, 4.54, 19.956], [7.714, 1.524, 15.07], [3.394, 3.213, 16.354]]}, "structure_after_r2SCAN": {"cell_angstrom": [10.5, 10.5, 32.0], "elements": "O O Si O Si Si Si O O O O Si O O O O O O O Si O Si O Si O Si Si O O Si O Si O O O O O Si O O Si O Si Si O O Si O O O O Si Si O O O Si O Si O O O O O O O O Si O Si Si O O O O O Hf O O Hf Hf Hf O O Hf O O O O O Hf O O Hf Hf Hf Hf O O O O O Hf O Hf O O O Hf O O O O O O O Hf Hf Hf Hf Hf O Hf Hf O O O O O O Hf O O Hf O O O Hf O O Hf O O O Bi O O Bi Bi O O O O Bi O Bi O O Bi O O O Bi O Bi O Bi O O Bi O Bi O Bi", "tags": "101011100100100101101010100100100100001110111010000001001110011101100010112121111111211222211212121111211221211222221111112121111111211112211111111111111111111111111111111111", "positions_angstrom": [[4.561, 7.469, 14.039], [4.858, 1.587, 7.85], [5.028, 6.904, 9.699], [4.294, 5.002, 6.929], [0.766, 4.018, 11.577], [4.992, 9.039, 14.208], [3.129, 6.695, 13.901], [9.667, 4.363, 6.333], [8.791, 8.791, 8.477], [4.915, 3.439, 12.062], [9.619, 6.216, 7.996], [8.195, 3.984, 6.954], [4.367, 5.961, 10.832], [8.882, 0.385, 5.382], [7.023, 5.058, 6.598], [10.067, 3.772, 10.506], [2.601, 3.229, 6.117], [3.68, 9.873, 14.64], [7.815, 2.479, 10.84], [2.325, 1.642, 6.218], [10.642, 4.032, 13.095], [7.65, 1.052, 6.228], [2.04, 7.591, 13.072], [9.894, 7.629, 8.733], [8.891, 0.869, 12.616], [5.708, 5.776, 7.186], [1.197, 8.036, 6.457], [8.836, 5.892, 13.1], [0.794, 8.129, 8.055], [0.125, 5.529, 6.903], [5.629, 8.25, 10.329], [8.999, 10.402, 8.482], [2.305, 1.253, 7.821], [3.536, 5.318, 13.183], [0.942, 1.291, 5.475], [7.701, 0.554, 7.78], [5.988, 5.991, 8.773], [3.509, 1.893, 8.728], [7.126, 10.319, 10.985], [7.54, 7.75, 11.899], [4.754, 5.01, 12.133], [0.524, 9.231, 5.605], [6.491, 8.937, 11.512], [9.026, 0.62, 14.22], [3.528, 4.787, 17.209], [8.339, 3.732, 8.551], [9.703, 4.908, 14.063], [3.242, 3.494, 8.737], [4.696, 9.592, 7.294], [5.389, 7.23, 6.524], [7.774, 2.646, 6.175], [4.857, 0.524, 6.593], [4.173, 8.086, 7.202], [7.862, 5.194, 10.756], [3.883, 7.493, 8.695], [3.593, 0.827, 5.609], [8.506, 3.813, 10.156], [2.664, 6.522, 15.404], [7.633, 6.13, 12.078], [1.544, 5.079, 7.563], [6.196, 0.616, 5.694], [1.788, 2.81, 11.483], [3.642, 1.154, 10.13], [10.19, 7.494, 10.313], [0.556, 6.672, 5.836], [9.326, 0.504, 9.948], [6.977, 2.482, 17.732], [10.387, 0.167, 5.962], [2.803, 8.039, 6.341], [2.924, 4.26, 7.332], [8.294, 0.94, 11.117], [10.269, 0.291, 7.572], [5.173, 2.49, 23.047], [8.616, 0.701, 23.51], [6.216, 4.241, 24.489], [8.293, 4.273, 19.723], [1.941, 5.987, 25.466], [5.158, 6.0, 23.02], [0.727, 0.732, 22.333], [1.578, 6.006, 21.795], [6.804, 5.789, 19.924], [3.73, 0.667, 19.642], [8.255, 0.741, 19.741], [10.095, 6.036, 20.92], [9.626, 0.738, 25.244], [2.258, 9.623, 19.844], [10.121, 9.462, 20.879], [6.215, 0.74, 24.496], [8.412, 2.488, 25.59], [3.271, 7.739, 25.427], [7.104, 5.993, 23.871], [10.45, 1.25, 14.743], [0.703, 4.238, 22.311], [1.942, 9.484, 25.469], [4.2, 7.74, 23.587], [7.105, 2.489, 23.871], [1.671, 2.478, 21.757], [8.41, 5.982, 25.586], [9.656, 7.656, 16.987], [2.69, 6.037, 23.606], [2.223, 6.044, 19.887], [8.59, 7.764, 23.483], [9.628, 4.239, 25.231], [1.241, 3.259, 16.79], [7.104, 2.519, 19.694], [3.267, 0.736, 25.417], [0.19, 2.48, 24.527], [10.218, 2.476, 20.871], [7.105, 9.49, 23.874], [8.617, 4.237, 23.504], [3.16, 4.258, 21.744], [8.41, 9.484, 25.597], [0.189, 5.986, 24.53], [0.189, 9.484, 24.539], [6.214, 7.74, 24.498], [0.902, 4.234, 26.304], [4.208, 4.237, 23.573], [4.224, 0.738, 23.583], [6.923, 9.636, 19.703], [9.271, 4.211, 21.538], [8.073, 8.564, 16.044], [4.894, 9.245, 19.334], [9.627, 7.739, 25.239], [9.135, 7.735, 21.524], [3.269, 4.24, 25.416], [0.672, 7.766, 22.338], [7.734, 7.716, 19.917], [2.697, 9.47, 23.625], [3.309, 0.633, 21.691], [7.802, 2.469, 21.83], [3.447, 7.784, 19.598], [5.17, 9.475, 23.053], [0.901, 0.739, 26.313], [9.248, 0.766, 21.545], [5.682, 1.035, 19.96], [6.187, 9.096, 15.288], [6.811, 5.604, 17.906], [1.94, 2.485, 25.464], [0.9, 7.733, 26.311], [7.671, 5.935, 21.858], [1.634, 9.494, 21.834], [3.988, 1.624, 17.716], [7.626, 9.564, 21.768], [2.702, 2.464, 23.601], [1.721, 7.391, 10.844], [7.502, 6.671, 15.662], [10.49, 5.741, 15.189], [8.756, 5.412, 16.837], [0.418, 8.987, 18.33], [6.197, 5.619, 12.677], [5.513, 4.343, 15.412], [3.192, 7.829, 21.631], [4.904, 6.421, 19.586], [10.227, 1.857, 16.797], [8.635, 4.039, 14.981], [1.588, 9.577, 14.21], [5.808, 3.995, 20.312], [1.812, 10.388, 12.385], [1.543, 5.807, 16.984], [5.538, 9.442, 12.724], [2.49, 2.284, 19.93], [1.467, 5.424, 11.217], [6.022, 0.876, 16.716], [2.237, 7.829, 17.881], [5.36, 6.147, 16.385], [5.207, 1.819, 14.992], [3.272, 1.552, 12.11], [0.898, 0.133, 17.147], [9.066, 9.535, 14.603], [6.605, 3.103, 14.042], [7.56, 9.482, 17.754], [3.745, 4.283, 19.633], [7.809, 1.302, 15.048], [3.362, 2.922, 16.08]]}, "run_times": ["melt and quench of 2 cells with the learned potential PET-MAD, 64 runs (174 atoms): 2,103 to 5,799 s each on 4 vCPUs (AMD EPYC, Intel Xeon).", "r²SCAN relaxation, 127 runs (174 atoms): 125 to 728 s each on 16 vCPUs (AMD EPYC, Intel Xeon).", "HSE06 single point, 4 runs (174 atoms): 515 to 901 s each on 16 vCPUs (AMD EPYC)."]}